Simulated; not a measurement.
{"formula": "PbTiO3", "space_group": "P4mm", "property": "a dopant's or impurity's charge states, levels and formation energy", "of": {"defect": "Zr on Pb's site"}, "series": ["Guests on Pb's site in PbTiO3 (P4mm)", "Zr on Pb's site in different crystals"], "results": {"r²SCAN": {"method": {"name": "r²SCAN supercell at one k-point, searched from several starting structures in PBEsol, corrected for its size, and set against HSE06's band edges, with the energies of the states that are stable or nearly so from a larger supercell of 115 atoms", "program": "VASP 6.6.1 for the supercells and the alignment of the band edges, and our DFT code for the host's permittivities, gap in HSE06 and competing phases, with our own scripts for the search, the relaxations and the size correction", "known_error": "As it's run here, against 33 measured levels of 4d and 5d metals on a site (21 in Si or Ge), this method was 0.18 eV off on average, or 14% of the gap (35% at worst), and mostly too high, where guessing mid-gap is 26% off. Any that it didn't find in the gap (5) count as at its edge. That passed our mark. The tests of the method as it's run here weren't blind: the calculation, and our rules for which values count, were refined after results on those cases had been seen, though nothing was fitted to them. Formation energies were checked only for 8 interstitial 3d metals in Si, and were 0.43 eV (16%) from measured ones on average, and mostly too low.", "formation_energies": "They are VASP's, all raised by 0.01 eV, which is our DFT code's difference from it on single points at a charge of +2, each with its own elements. That is because VASP's PAW files here are lighter."}, "values": {"host_band_gap_in_HSE06_eV": 3.06, "stable_charges": [2, 1, 0], "further_charges_may_be_stable": true, "transition_levels": [{"charges": "+2/+1", "rests_on": "the carrier's orbital in the distorted cell without it, which avoids self-interaction", "above_valence_band_eV": 2.8, "below_conduction_band_eV": 0.26}, {"charges": "+1/0", "above_valence_band_eV": null, "below_conduction_band_eV": null}], "formation_energy_with_fermi_level_at_valence_band_top_eV": {"+2": -2.62, "+1": 0.18, "0": null}, "formation_energy_with_fermi_level_in_mid_gap_eV": 0.44, "growth_for_these_energies": {"favours_the_defect": "most", "chemical_potentials_from_elements_at_0_K_eV": {"Zr": -5.86, "Pb": 0.0}, "in_equilibrium_with": ["elemental Pb", "solid PbTi₃O₇ from the Materials Project", "solid ZrO₂ from the Materials Project"]}, "unpaired_electrons": {"+2": 0, "+1": 1}, "capture_of_a_carrier": {"charge_before": 1, "captures": "hole", "zero_phonon_line_eV": 2.8, "relaxation_energy_eV": 0.49, "mean_phonon_energy_meV": 81, "huang_rhys_factor": 6.0, "classical_barrier_to_nonradiative_capture_eV": 2.74, "emission_peak_if_radiative_eV": 2.31, "emission_width_at_300_K_eV": 0.49}}, "bader_charges": {"method": "Bader's partition of r²SCAN's density in our DFT code, on VASP's structures and spins, in units of e. They are usually much smaller than formal charges.", "by_the_cell's_charge": {"+2": {"guest": 2.72, "atom_that_it_replaces": 1.43, "nearest_neighbours": [{"element": "O", "count": 8, "mean_charge": -1.23, "in_the_perfect_crystal": -1.22}]}}}, "second_code": {"method": "Our DFT code repeated the stable states in r²SCAN as single points on VASP's structures and spins, with its own PAW files and its own energies of the elements. It then searched each for a lower electronic state, with the spin free and the atoms held. The structures, the band edges, any change in a larger supercell and any hydrogen-like estimate are taken from the first calculation, so those aren't checked. For a localised carrier only the closed shell at its structure was repeated, since its energy is taken from that.", "levels_above_valence_band": {"(+2/+1)": {"VASP_eV": 2.8, "dft_eV": 2.82, "difference_as_percent_of_the_gap": 0.9}}, "formation_energy_from_the_elements_in_mid_gap": {"VASP_eV": -5.43, "dft_eV": -5.42, "difference_as_percent": 0.2}, "search_by_charge": {"+2": "It found no state more than 0.05 eV lower."}}}, "HSE06": {"method": {"name": "HSE06 supercell at one k-point, with the atoms relaxed from where r²SCAN left them after a search in PBEsol, and corrected for its size, with r²SCAN's changes of energy in a larger supercell of 115 atoms", "program": "Our DFT code, after the semilocal runs in VASP 6.6.1, with our own scripts for the search, the relaxations and the size correction", "known_error": "As it's run here, against 33 measured levels of 4d and 5d metals on a site (21 in Si or Ge), this method was 0.12 eV off on average, or 10% of the gap (32% at worst), and mostly too high, where guessing mid-gap is 26% off. Any that it didn't find in the gap (6) count as at its edge. That passed our mark. The tests of the method as it's run here weren't blind: the calculation, and our rules for which values count, were refined after results on those cases had been seen, though nothing was fitted to them."}, "values": {"host_band_gap_eV": 3.12, "stable_charges": [2, 1, 0], "further_charges_may_be_stable": true, "transition_levels": [{"charges": "+2/+1", "above_valence_band_eV": 2.72, "below_conduction_band_eV": 0.39}, {"charges": "+1/0", "above_valence_band_eV": null, "below_conduction_band_eV": null}], "capture_of_a_carrier": {"charge_before": 1, "captures": "hole", "zero_phonon_line_eV": 2.72, "relaxation_energy_eV": 0.88, "mean_phonon_energy_meV": 81, "huang_rhys_factor": 10.9, "classical_barrier_to_nonradiative_capture_eV": 0.97, "emission_peak_if_radiative_eV": 1.84, "emission_width_at_300_K_eV": 0.65}}}, "DD-RSH-CAM": {"method": {"name": "DD-RSH-CAM supercell at one k-point, with the atoms relaxed from where r²SCAN left them after a search in PBEsol, and corrected for its size, with r²SCAN's changes of energy in a larger supercell of 115 atoms", "program": "Our DFT code, after the semilocal runs in VASP 6.6.1, with our own scripts for the search, the relaxations and the size correction", "known_error": "As it's run here, against 31 measured levels of 4d and 5d metals on a site (21 in Si or Ge), this method was 0.17 eV off on average, or 13% of the gap (32% at worst), and mostly too high, where guessing mid-gap is 25% off. Any that it didn't find in the gap (6) count as at its edge. That passed our mark. It gave no value for 2 more. The tests of the method as it's run here weren't blind: the calculation, and our rules for which values count, were refined after results on those cases had been seen, though nothing was fitted to them."}, "values": {"host_band_gap_eV": 3.86, "stable_charges": [2, 1, 0], "further_charges_may_be_stable": true, "transition_levels": [{"charges": "+2/+1", "above_valence_band_eV": 2.76, "below_conduction_band_eV": 1.1}, {"charges": "+1/0", "above_valence_band_eV": null, "below_conduction_band_eV": null}], "capture_of_a_carrier": {"charge_before": 1, "captures": "hole", "zero_phonon_line_eV": 2.76, "relaxation_energy_eV": 1.07, "mean_phonon_energy_meV": 80, "huang_rhys_factor": 13.3, "classical_barrier_to_nonradiative_capture_eV": 0.67, "emission_peak_if_radiative_eV": 1.69, "emission_width_at_300_K_eV": 0.72}}}}, "agreement": "The functionals r²SCAN, HSE06 and DD-RSH-CAM agree that this defect can turn positive (a donor level), and that it is stable at a charge of +2, +1 and 0. A level counts here however deep it is, and needn't dope the crystal. Further charges may be stable in each. The one level that can be compared is (+2/+1): r²SCAN, HSE06 and DD-RSH-CAM put it 92%, 87% and 72% of the way up their gaps, and differ by 20% of the gap. Levels that aren't settled in r²SCAN, HSE06 and DD-RSH-CAM are left out of this comparison, and may differ more. These results aren't independent: the hybrids start from r²SCAN's structures and spins, or from each other's, and try no other charge, and r²SCAN takes HSE06's band edges.", "formation_energy_from_the_elements_in_mid_gap": {"about": "The guest comes from its element at 0 K, and any atom that it replaces returns to its own, so no compound limits their chemical potentials. The Fermi level is in the middle of HSE06's gap, and each method has its own lowest charge there. The elements have r²SCAN's structures and magnetic orders in each method, but for weak moments and moves worth under 0.05 eV, and any change that r²SCAN found in a larger supercell is added in each. Unless it's noted otherwise, the r²SCAN and rev-vdW-DF2 values are VASP's, shifted by our DFT code's difference from it on single points in r²SCAN. The HSE06 value comes from the same code and supercells as its levels, with no dispersion forces. The rev-vdW-DF2 value comes from single points in VASP on r²SCAN's structures and spins, at each charge within 0.5 eV of the lowest in r²SCAN. HSE06's and rev-vdW-DF2's formation energies haven't been checked against measurements. HSE06's value rests on elemental Zr, and a hybrid is poorly suited to a metal with partly filled d bands.", "r²SCAN": {"program": "VASP, shifted towards our DFT code", "charge": 2, "energy_eV": -5.42}, "HSE06": {"program": "our DFT code", "charge": 2, "energy_eV": -5.68, "by_charge_with_fermi_level_at_valence_band_top_eV": {"+2": -8.8, "+1": -6.07}}, "rev-vdW-DF2": {"program": "VASP, shifted towards our DFT code", "charge": 2, "energy_eV": -4.96}, "agreement": {"on_the_sign": "they agree", "spread_eV": 0.72, "spread_as_percent_of_the_mean_size": 13}}, "explaining_quantities": {"about": "These are for the first supercell, and the charges that came out stable, except those whose energy is only an estimate. Each functional relaxes from the last one's structure, and stops once it's predicted to gain under 8 meV more (16 in r²SCAN, after its first step), so distances may be a few hundredths of an Å off its own minimum, or still the last one's. One k-point can split bonds that should be equal, by as much as 6% for a soft centre in a narrow gap, and so a splitting of that size doesn't show a real distortion. A guest's move off its site may be false too. Orbitals are Kohn–Sham ones at the supercell's one k-point, which misses the band edges, and count from that functional's own valence-band top with no correction for the cell's charge, so they aren't transition levels. The nearest atoms needn't all be bonded.", "host_band_edges_on_r²SCAN's_structure_with_the_mean_potentials_aligned": {"r²SCAN": {"valence_band_top_eV": 0.0, "conduction_band_bottom_eV": 2.14}, "HSE06": {"valence_band_top_eV": -0.37, "conduction_band_bottom_eV": 2.69}}, "host_static_permittivity_in_r²SCAN_principal_values": [16.8, 52.2, 52.2], "r²SCAN": {"moments_and_shares": "within VASP's atomic spheres", "nearest_atoms_of_the_replaced_atom_Å": {"O": [2.48, 2.49, 2.49, 2.49, 2.8, 2.8, 2.81, 2.81]}, "by_charge": {"+2": {"nearest_atoms_Å": {"O": [2.17, 2.18, 2.19, 2.19, 2.32, 2.37, 2.37, 2.38]}, "guest_off_its_site_Å": 0.29, "largest_move_of_a_host_atom_Å": 0.65, "the_cell's_moment_μB": 0, "highest_filled_orbital": {"eV": -0.64, "percent_on_the_guest": 0}, "lowest_empty_orbital": {"eV": 2.06, "percent_on_the_guest": 0}}, "+1": {"nearest_atoms_Å": {"O": [2.18, 2.19, 2.2, 2.2, 2.27, 2.35, 2.36, 2.37]}, "guest_off_its_site_Å": 0.27, "largest_move_of_a_host_atom_Å": 0.65, "percent_of_the_trapped_carrier_on_the_guest": 0}}}, "HSE06": {"moments_and_shares": "Hirshfeld's and Voronoi's, in our DFT code", "nearest_atoms_of_the_replaced_atom_Å": {"O": [2.46, 2.46, 2.46, 2.46, 2.82, 2.82, 2.82, 2.82]}, "by_charge": {"+2": {"nearest_atoms_Å": {"O": [2.14, 2.15, 2.16, 2.16, 2.35, 2.4, 2.4, 2.41]}, "guest_off_its_site_Å": 0.28, "largest_move_of_a_host_atom_Å": 0.64, "the_cell's_moment_μB": 0, "highest_filled_orbital": {"eV": -0.66, "percent_on_the_guest": 0}, "lowest_empty_orbital": {"eV": 3.1, "percent_on_the_guest": 0}}, "+1": {"nearest_atoms_Å": {"O": [2.16, 2.17, 2.17, 2.18, 2.22, 2.39, 2.41, 2.43]}, "guest_off_its_site_Å": 0.28, "largest_move_of_a_host_atom_Å": 0.71, "the_cell's_moment_μB": 1, "moment_on_the_guest_μB": 0.0, "highest_filled_orbital": {"eV": 1.87, "percent_on_the_guest": 0}, "lowest_empty_orbital": {"eV": 3.24, "percent_on_the_guest": 0}}}}, "DD-RSH-CAM": {"moments_and_shares": "Hirshfeld's and Voronoi's, in our DFT code", "nearest_atoms_of_the_replaced_atom_Å": {"O": [2.45, 2.45, 2.45, 2.45, 2.83, 2.83, 2.83, 2.83]}, "by_charge": {"+2": {"nearest_atoms_Å": {"O": [2.13, 2.14, 2.15, 2.15, 2.36, 2.4, 2.4, 2.42]}, "guest_off_its_site_Å": 0.27, "largest_move_of_a_host_atom_Å": 0.64, "the_cell's_moment_μB": 0, "highest_filled_orbital": {"eV": -0.66, "percent_on_the_guest": 0}, "lowest_empty_orbital": {"eV": 3.83, "percent_on_the_guest": 0}}, "+1": {"nearest_atoms_Å": {"O": [2.17, 2.17, 2.17, 2.17, 2.19, 2.4, 2.41, 2.45]}, "guest_off_its_site_Å": 0.26, "largest_move_of_a_host_atom_Å": 0.73, "the_cell's_moment_μB": 1, "moment_on_the_guest_μB": 0.0, "highest_filled_orbital": {"eV": 1.06, "percent_on_the_guest": 0}, "lowest_empty_orbital": {"eV": 3.96, "percent_on_the_guest": 0}}}}}, "structure": {"host": {"relaxed_in": "r²SCAN", "relaxed_by": "our DFT code", "cell": {"a": 3.842, "c": 4.483}, "sites": [["Pb", "1a", 0, 0, 0], ["Ti", "1b", 0.5, 0.5, 0.4515], ["O", "1b", 0.5, 0.5, 0.8398], ["O", "2c", 0.5, 0, 0.3487]], "starting_structure": "a measured one from the Crystallography Open Database"}, "defect_in_r²SCAN": {"supercell_vectors_Å": [[7.685, -3.842, 4.483], [3.842, 7.685, -4.483], [-3.842, 7.685, 4.483]], "the_16_nearest_atoms_from_the_guest_by_charge_Å": {"+2": [["O", -1.79, 0.02, 1.23], ["O", 1.8, 0.0, 1.23], ["O", 0.0, -1.8, 1.23], ["O", 0.0, 1.82, 1.21], ["O", -1.45, -1.45, -1.09], ["O", 1.51, 1.5, -1.04], ["O", 1.51, -1.49, -1.06], ["O", -1.48, 1.52, -1.09], ["Ti", 1.93, 1.94, 1.75], ["Ti", -1.92, -1.94, 1.81], ["Ti", 1.95, -1.92, 1.8], ["Ti", -1.92, 1.97, 1.78], ["Pb", -3.77, 0.0, -0.31], ["Ti", -1.81, -1.8, -2.8], ["Ti", 1.86, -1.81, -2.77], ["Ti", 1.87, 1.85, -2.74]], "+1": [["O", -1.8, 0.0, 1.24], ["O", -0.01, -1.79, 1.26], ["O", 1.79, -0.02, 1.27], ["O", -0.02, 1.8, 1.26], ["O", 1.46, 1.46, -0.95], ["O", -1.48, -1.48, -1.07], ["O", 1.49, -1.52, -1.02], ["O", -1.5, 1.51, -1.05], ["Ti", 1.92, 1.92, 1.76], ["Ti", -1.94, 1.94, 1.79], ["Ti", 1.94, -1.94, 1.81], ["Ti", -1.93, -1.96, 1.83], ["Ti", 1.86, 1.84, -2.69], ["Ti", 1.84, -1.82, -2.75], ["Pb", -3.77, -0.02, -0.3], ["Ti", -1.8, 1.85, -2.79]]}}}, "notes": {"on all the methods": ["Charges from +2 to 0 were calculated, in a supercell of 60 atoms whose images lie 9.7 Å apart. There, at one mean-value k-point, away from Γ, VASP relaxed 14 defect structures with PBEsol, and then, with r²SCAN, the best at each charge that the defect held. A relaxation stops, often at its first step in the second functional, once it is predicted to gain under 4 meV more in the first or 8 meV in the second (16 after its first step), and that gain is counted. One that runs out of steps may have up to 50 meV left. The size correction (after Kumagai and Oba) uses a static permittivity of 17 to 52 by axis. Of the structures in PBEsol, 4 began from random distortions, at a charge of +2. Where PBEsol left other forms near the best there, the lowest few were relaxed in r²SCAN too. That stage found no clearly lower state that is counted.", "Only the nearest neighbours are listed, so longer bonds may be left out.", "Every value leaves out spin–orbit coupling, which in r²SCAN narrows the host's gap by 0.02 eV (1%).", "The host was relaxed with its symmetry kept. On a coarser k-mesh that both codes took, VASP's gap with the supercell's PAW files differs from our DFT code's in HSE06 by −0.065 eV (−2.1%), and in DD-RSH-CAM by −0.062 eV (−1.7%). The conduction-band bottom is set by our DFT code's gap, so depths below it from VASP's cells would change by as much against VASP's own.", "DD-RSH-CAM's share of exact exchange comes from the electronic permittivity in r²SCAN, and wasn't made self-consistent. Fitted to the screening in the random-phase approximation on r²SCAN's bands, its inverse range is 1.40 Å⁻¹.", "The search can still miss a lower structure. In 91 settled defects of a random sample, twelve further random starting structures at each charge that they held lowered the least energy at some Fermi level by over 0.1 eV in 11, in r²SCAN's first supercell. The median of those falls was 0.4 eV (17% of the gap), and the largest 1.9 eV. Counting unstable charges too, 27 of 424 states fell by over 0.1 eV. This record's values include no such further random structures.", "To scale any error here, 0.1 eV is 3.3% of this crystal's gap in HSE06. The tests and other runs of ours that the methods' notes cite mostly used earlier builds of the programs."], "on r²SCAN": ["Aligned by the mean electrostatic potential, HSE06's valence-band top lies 0.37 eV below r²SCAN's, and its conduction-band bottom 0.55 eV above r²SCAN's, whose gap is 2.14 eV with the supercell's settings. Unless it is said below, a deep level stays put while those edges move, so its depth changes by that edge's shift.", "With r²SCAN, VASP also relaxed the states that are stable or nearly so in a larger supercell, of 115 atoms whose images lie 12.2 Å apart, and corrected them likewise. That changed their energies by −0.25 eV at +2 and −0.17 eV at +1 with the electron trapped. The results include those changes, while the structures are the first cell's. Any other charge takes the change of the nearest one that was repeated without a trapped carrier. Counting from the valence-band top, the first cell alone gave (+2/+1) at 2.72 eV; (+1/0) not settled. A still larger cell might move the formation energy by up to as much again, either way.", "At the level (+2/+1) the electron is localised on a single Ti (one with 6 O neighbours), though it is at the point of spreading. Its energy is taken from the orbital that it fills, in the distorted cell with that orbital empty, since r²SCAN would spread it out, and moves with the conduction-band bottom from r²SCAN to HSE06. The level (+1/0) isn't given: a further electron may well be held like the one before it, but this method can't show how deeply. It isn't known whether the defect can turn negative.", "At a charge of +2, it has 8 O at 2.17 to 2.38 Å, where Pb had 8 O at 2.48 to 2.81 Å, and lies 0.3 Å off the site. At a charge of +1 the defect has the localised electron. 56% of its orbital is on one Ti, with 17% in all on two more Ti nearby. The first Ti's 6 bonds to O, of 1.78 to 2.76 Å, lengthen by 0.05 Å.", "At a charge of +1 the defect can capture a hole from the valence-band top, which frees 2.80 eV. The atoms then move, by 1.6 amu^½ Å in mass-weighted distance, and give 0.49 eV to phonons, so the emission peaks at 2.31 eV. That relaxation includes its change of −0.17 eV from the first supercell to the larger one in r²SCAN. Of the first supercell's 0.66 eV, 0.26 eV is the correction for the cell's size, mostly for the ions' polarisation beyond it. The motion and its forces are only those within the cell. By the forces that set off that motion, the phonons' mean energy is 81 meV, and so the Huang–Rhys factor is 6.0. That makes the band 0.47 eV wide at half its height in the cold, and 0.49 eV at 300 K. The two states' parabolas cross 2.7 eV up, which is the classical barrier to capture without light. Any error in HSE06's gap passes into these energies. Stiff modes rule the phonons' mean energy, so the Huang–Rhys factor is a lower bound. This isn't the light of a transition within Zr's own d or f shells, which wasn't calculated. In our tests of an earlier version of this method in GaN, emission peaks were 0.15 to 0.9 eV too low, or 4 to 26% of its gap.", "Where Zr has a partly filled d or f shell, its levels are less sure, since r²SCAN misplaces such a shell.", "These numbers aren't settled, and are only for information. With the Fermi level at the valence-band top, the formation energy came out at 3.23 eV or less at a charge of 0. A bound isn't a run's energy, but that of the next charge with a weakly bound carrier added.", "O₂ is taken as no richer than at 1000 K and 1 bar, and all else is at 0 K. With the Fermi level less than 1.31 eV above the valence-band top its energy is below zero, so it would form until it had pushed the Fermi level back.", "In such a compound of Pb and Ti, HSE06's gap may be too wide as well as too narrow, and the levels' depths err with it. The edges' error also passes into the formation energies of charged states, and of those with a shallow or localised carrier.", "The chemical potentials rest on energies at 0 K in r²SCAN, by our DFT code, of the elements, the host and any competing phases, each relaxed within its symmetry and searched for lower magnetic states in small cells. Those phases were picked from lists of known and predicted crystals by earlier calculations and learned potentials' estimates, so one may have been missed. Unmeasured cells that seem to be only the host with a little of the guest weren't counted."], "on HSE06": ["Our DFT code then relaxed the perfect cell and two of the defect's structures in HSE06, on the same lattice. The perfect cell's atoms moved by up to 0.04 Å, which gained 0.22 eV, and the defect's structures were given the same moves beforehand. The valence-band top and the gap of 3.12 eV are HSE06's by our DFT code for the crystal's own cell, whose atoms were relaxed likewise, but on a k-mesh and with its symmetry kept. That widened the gap by 0.06 eV.", "At each structure's end our DFT code searched for a lower electronic state, with the net spin free. The atoms were held in that search, so it can miss a state that is lower only once they have moved. For the states that count it found none more than 0.03 eV lower.", "With r²SCAN, VASP also relaxed the states that are stable or nearly so in a larger supercell, of 115 atoms whose images lie 12.2 Å apart, and corrected them likewise. That changed their energies by −0.25 eV at +2 and −0.17 eV at +1. HSE06 wasn't run in that cell, and its energies at those charges are given the same changes. Any other charge takes the change of the nearest one that was repeated without a trapped carrier. Where its own electron is spread and not trapped, that state takes the change of the one without it.", "As the Fermi level rises through the gap, the defect's charge goes from +2 to +1, then 0. (+2/+1) lies 2.72 eV above the valence-band top and 0.39 eV below the conduction-band bottom. (+1/0) isn't settled: at a charge of 0, a further electron may well be held like the one before it, but this method can't show by how much. It isn't known whether the defect can turn negative.", "Counting from the valence-band top, the study from r²SCAN's energies, in HSE06's gap of 3.06 eV on r²SCAN's structure, has (+2/+1) at 2.80 eV; (+1/0) not settled. That study's energy at a charge of +1 isn't plain r²SCAN's, whose self-interaction tends to spread a carrier. The trapped electron's energy is taken from its orbital, as calculated in the same structure without that carrier.", "At a charge of +2, it has 8 O at 2.14 to 2.41 Å, where Pb had 8 O at 2.45 to 2.83 Å, and lies 0.3 Å off the site. At a charge of +1, with one unpaired electron and 78% of the atoms' spin on one Ti, it has 8 O at 2.16 to 2.43 Å, where Pb had 8 O at 2.45 to 2.83 Å, and lies 0.3 Å off the site, and 4 O atoms have moved 0.6 to 0.7 Å towards the defect's site.", "The defect's own relaxation in HSE06 gained 0.03 eV at +2 and 0.08 eV at +1.", "At a charge of +1 the defect can capture a hole from the valence-band top, which frees 2.72 eV. The atoms then move, by 1.5 amu^½ Å in mass-weighted distance, and give 0.88 eV to phonons, so the emission peaks at 1.84 eV. Of that relaxation, 0.25 eV is the correction for the cell's size, mostly for the ions' polarisation beyond it. The motion and its forces are only those within the cell. By the forces that set off that motion, the phonons' mean energy is 81 meV, and so the Huang–Rhys factor is 11. That makes the band 0.63 eV wide at half its height in the cold, and 0.65 eV at 300 K. The two states' parabolas cross 0.97 eV up, which is the classical barrier to capture without light. Any error in HSE06's gap passes into these energies. Stiff modes rule the phonons' mean energy, so the Huang–Rhys factor is a lower bound. This isn't the light of a transition within Zr's own d or f shells, which wasn't calculated. This hybrid's light, as it's calculated here, wasn't checked against measurement.", "Where Zr has a partly filled d or f shell, its levels are less sure, since its starting structures and spins come from semilocal functionals, and a hybrid too can misplace such a shell.", "In such a compound of Pb and Ti, HSE06's gap may be too wide as well as too narrow, and the levels' depths err with it."], "on DD-RSH-CAM": ["Our DFT code then relaxed the perfect cell and two of the defect's structures in DD-RSH-CAM, on the same lattice. The perfect cell's atoms moved by up to 0.05 Å, which gained 0.43 eV, and the defect's structures were given the same moves beforehand. The valence-band top and the gap of 3.86 eV are DD-RSH-CAM's by our DFT code for the crystal's own cell, whose atoms were relaxed likewise, but on a k-mesh and with its symmetry kept. That widened the gap by 0.10 eV. DD-RSH-CAM's share of exact exchange falls from 100% at short range to 17% at long range, which is the inverse of the crystal's electronic permittivity, and is half way between at 0.3 Å. Where a band edge is made of d levels whose shell isn't full, DD-RSH-CAM's gap can be far too wide: by 1 to 3 eV in the monoxides from MnO to NiO (Liu et al., 2020, J. Phys.: Condens. Matter 32, 015502). In our tests it is 0.7 eV too wide in TiO₂, whose shell is empty, and in LiCoO₂, whose cobalt has no moment, it is 6.5 eV where HSE06 gives 4.2.", "At each structure's end our DFT code searched for a lower electronic state, with the net spin free. The atoms were held in that search, so it can miss a state that is lower only once they have moved. For the states that count it found none more than 0.03 eV lower.", "With r²SCAN, VASP also relaxed the states that are stable or nearly so in a larger supercell, of 115 atoms whose images lie 12.2 Å apart, and corrected them likewise. That changed their energies by −0.25 eV at +2 and −0.17 eV at +1. DD-RSH-CAM wasn't run in that cell, and its energies at those charges are given the same changes. Any other charge takes the change of the nearest one that was repeated without a trapped carrier. Where its own electron is spread and not trapped, that state takes the change of the one without it.", "As the Fermi level rises through the gap, the defect's charge goes from +2 to +1, then 0. (+2/+1) lies 2.76 eV above the valence-band top and 1.10 eV below the conduction-band bottom. (+1/0) isn't settled: at a charge of 0, a further electron may well be held like the one before it, but this method can't show by how much. It isn't known whether the defect can turn negative.", "Counting from the valence-band top, the study from r²SCAN's energies, in HSE06's gap of 3.1 eV, has (+2/+1) at 2.80 eV; (+1/0) not settled. That puts (+2/+1) 0.26 eV below HSE06's conduction-band bottom. That study's energy at a charge of +1 isn't plain r²SCAN's, whose self-interaction tends to spread a carrier. The trapped electron's energy is taken from its orbital, as calculated in the same structure without that carrier.", "At a charge of +2, it has 8 O at 2.13 to 2.42 Å, where Pb had 8 O at 2.44 to 2.84 Å, and lies 0.3 Å off the site. At a charge of +1, with one unpaired electron and 85% of the atoms' spin on one Ti, it has 8 O at 2.17 to 2.45 Å, where Pb had 8 O at 2.44 to 2.84 Å, and lies 0.3 Å off the site, and 3 O atoms have moved 0.6 to 0.7 Å towards the defect's site.", "The defect's own relaxation in DD-RSH-CAM gained 0.05 eV at +2 and 0.19 eV at +1.", "At a charge of +1 the defect can capture a hole from the valence-band top, which frees 2.76 eV. The atoms then move, by 1.7 amu^½ Å in mass-weighted distance, and give 1.07 eV to phonons, so the emission peaks at 1.69 eV. Of that relaxation, 0.26 eV is the correction for the cell's size, mostly for the ions' polarisation beyond it. The motion and its forces are only those within the cell. By the forces that set off that motion, the phonons' mean energy is 80 meV, and so the Huang–Rhys factor is 13. That makes the band 0.69 eV wide at half its height in the cold, and 0.72 eV at 300 K. The two states' parabolas cross 0.67 eV up, which is the classical barrier to capture without light. Any error in DD-RSH-CAM's gap passes into these energies. Stiff modes rule the phonons' mean energy, so the Huang–Rhys factor is a lower bound. This isn't the light of a transition within Zr's own d or f shells, which wasn't calculated. This hybrid's light, as it's calculated here, wasn't checked against measurement.", "Where Zr has a partly filled d or f shell, its levels are less sure, since its starting structures and spins come from semilocal functionals, and a hybrid too can misplace such a shell."]}, "run_times": ["HSE06 single point, with a search for lower states, in our DFT code, 2 runs (60 atoms): 96 to 396 s each on 8 vCPUs (AMD EPYC).", "HSE06 relaxation, with a search for lower states, in our DFT code, 3 runs (60 atoms): 192 to 571 s each on 8 vCPUs (AMD EPYC).", "HSE06 band edges of the host in our DFT code (5 atoms): 8 s on 16 vCPUs (AMD EPYC).", "HSE06 relaxation of the host's own cell in our DFT code (5 atoms): 46 s on 8 vCPUs (Intel Xeon).", "HSE06 band edges of the host in our DFT code (5 atoms): 23 s on 8 vCPUs (Intel Xeon).", "DD-RSH-CAM single point, with a search for lower states, in our DFT code, 2 runs (60 atoms): 139 to 433 s each on 8 vCPUs (AMD EPYC).", "DD-RSH-CAM relaxation, with a search for lower states, in our DFT code, 3 runs (60 atoms): 430 to 967 s each on 8 vCPUs (AMD EPYC, Intel Xeon).", "DD-RSH-CAM band edges of the host in our DFT code (5 atoms): 13 s on 16 vCPUs (AMD EPYC).", "DD-RSH-CAM relaxation of the host's own cell in our DFT code (5 atoms): 74 s on 8 vCPUs (Intel Xeon).", "DD-RSH-CAM band edges of the host in our DFT code (5 atoms): 29 s on 8 vCPUs (AMD EPYC).", "HSE06 single point of a reference in our DFT code, 2 runs (1 to 2 atoms): 18 to 41 s each on 8 vCPUs (AMD EPYC).", "r²SCAN single point, with a search for lower states, in our DFT code, 3 runs (60 atoms): 34 to 57 s each on 8 vCPUs (AMD EPYC, Intel Xeon).", "r²SCAN single point of a reference in our DFT code, 2 runs (1 to 2 atoms): 4 to 8 s each on 8 vCPUs (AMD EPYC)."]}